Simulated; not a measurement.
{"formula": "Li3VO4·6H2O", "space_group": "R3", "property": "elastic stiffness", "method": {"name": "r²SCAN, from the stresses under strains of about 1% with the atoms relaxed, at 0 K", "program": "dft", "known_error": "In our tests of r²SCAN on semiconductors and insulators without moments, the bulk modulus was typically 6% from the measured one (167 crystals), and the shear modulus 4%, mostly too high (57)."}, "notes": ["The constants are the independent ones, in Voigt's notation, with x along a and y in the plane of a and b.", "The first three moduli are a polycrystal's, as Hill's means of Reuss's and Voigt's bounds, and they give the sound speeds and the Debye temperature. The hydrostatic bulk modulus is a single crystal's, in the limit of zero pressure. The minimum conductivity is Cahill's estimate of what vibrations alone would carry in the same solid fully disordered, at high temperature, and isn't the crystal's.", "An elastically stable crystal can still have unstable vibrations.", "The remaining notes are on the crystal's structure and ground state.", "In a chromate or an alkali metal's vanadate, the gap in r²SCAN can be too wide, as four were by 15 to 23% in our tests."], "values": {"bulk_modulus_GPa": 43.4, "shear_modulus_GPa": 14.4, "young_modulus_GPa": 38.9, "poisson_ratio": 0.35, "elastically_stable": true, "elastic_constants_GPa": {"C11": 66.7, "C12": 37.1, "C13": 29.4, "C33": 65.8, "C44": 12.8, "C14": 2.1, "C15": 2.8}, "density_g_per_cm3": 1.76, "hydrostatic_bulk_modulus_GPa": 43.3, "bulk_modulus_bounds_GPa": [43.3, 43.4], "shear_modulus_bounds_GPa": [13.8, 15.0], "universal_anisotropy_index": 0.42, "bulk_over_shear_modulus": 3.02, "young_moduli_along_x_y_z_GPa": [40.8, 40.8, 49.1], "linear_compressibilities_along_x_y_z_per_TPa": [7.14, 7.14, 8.82], "longitudinal_sound_speed_km_per_s": 5.96, "transverse_sound_speed_km_per_s": 2.86, "mean_sound_speed_km_per_s": 3.21, "debye_temperature_K": 463, "minimum_lattice_thermal_conductivity_W_per_m_K": 1.5}, "structure": {"cell": {"a": 9.581, "c": 8.663}, "sites": [["Li", "9b", 0.0385, 0.8146, 0], ["V", "3a", 0, 0, 0.564], ["O", "3a", 0, 0, 0.3662], ["O", "9b", 0.0102, 0.7609, 0.2242], ["O", "9b", 0.1646, 0.4624, 0.6022], ["O", "9b", 0.1822, 0.0344, 0.6323], ["H", "9b", 0.0017, 0.8491, 0.2767], ["H", "9b", 0.0854, 0.3462, 0.618], ["H", "9b", 0.1191, 0.781, 0.2553], ["H", "9b", 0.1726, 0.4724, 0.4873]], "relaxed_in": "r²SCAN", "starting_structure": "a calculated one from the Materials Project"}, "ground_state": {"method": "r²SCAN", "program": "dft", "energy_above_hull_meV_per_atom": 5, "magnetic_order": "none"}, "run_times": {"this_property": ["r²SCAN relaxation in a fixed cell for the elastic constants, 5 runs (26 atoms, 100 k-points): from 9 s (1 step) to 25 s (5 steps) on 16 vCPUs (AMD EPYC), summing to 1.8 min."]}}